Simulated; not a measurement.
{"formula": "CoRh2InB", "space_group": "P4/mmm", "property": "magnetocrystalline anisotropy and orbital moments", "method": {"name": "r²SCAN with spin–orbit coupling, in the projected form, by second variation, summed by tetrahedra", "program": "dft", "known_error": "On 20 ferromagnetic metals in our tests, given their measured structures and orders, it had the measured easy direction for 16 and the anisotropy constant within a factor of two for 10, but another order can reverse its sign. r²SCAN has no unique form for spins that can tilt. On 60 random magnets with small cells, in the DFT code but with smearing, older PAW data and coarser k-meshes, the spin–orbit part in its multicollinear form, which we trust less, differed from the projected form's by a median of 21%, and had the other sign for 6. In the projected form, second variation came within 10% of self-consistent runs for 56 of the 58 of those that had both."}, "notes": ["The anisotropy is for 0 K, and includes the dipolar energy. We haven't tested the orbital moments against measurements.", "The remaining notes are on the crystal's structure and ground state.", "r²SCAN puts the magnetic metals Cr, Fe and Co too low in energy beside many of their compounds, so one that has been made can seem unstable, most of all where that element is among its competing phases.", "r²SCAN can give a metal moments that are too large, or that the real one lacks, and can choose the wrong order."], "caution": "The crystal's structure or ground state is in some doubt; see the notes after the results.", "structure": {"cell": {"a": 4.103, "c": 3.945}, "sites": [["Co", "1a", 0, 0, 0], ["Rh", "2e", 0, 0.5, 0.5], ["In", "1c", 0.5, 0.5, 0], ["B", "1b", 0, 0, 0.5]], "relaxed_in": "r²SCAN", "starting_structure": "a calculated one from the Alexandria database"}, "values": {"anisotropy_constant_MJ_per_m3": 0.52, "anisotropy_energy_meV_per_magnetic_atom": 0.21, "easy_axis": "c", "direction_is_clear_of_the_k_point_error": true, "orbital_moments_μB": {"spins along c": {"Co": 0.09, "Rh": 0.002}, "spins along a": {"Co": 0.036, "Rh": 0.007}}}, "ground_state": {"method": "r²SCAN", "program": "dft", "energy_above_hull_meV_per_atom": 68, "magnetic_order": "ferrimagnetic", "kind_of_order_is_decided_in_this_method": false}, "notes_on_the_results": {"notes": ["In the calculated order, spins are parallel out to 3.94 Å, and opposed in half of the Co–Co pairs at 4.10 Å and in half at 5.69 Å. The real crystal's pattern can be another.", "Spin–orbit coupling is added to the collinear state by second variation. In r²SCAN the spin moments within atomic spheres are Co 1.60 and −1.40; Rh 0.18, 0.03 and −0.13; B ±0.04 μB.", "The easiest direction is c. Spins along a cost 0.215 meV per magnetic atom more, and along b, the hardest, 0.218. The barrier between the first two is K = 0.52 MJ/m³, to within about 0.01 from the k-points and how they are summed. The order has less symmetry than the crystal, and these directions are for one of its domains.", "In meV per magnetic atom, the energy along a less that along c is made of +0.220 from spin–orbit coupling in second variation with smearing, −0.004 from removing the smearing and −0.002 from the dipolar fields between the atoms (without a sample's shape). Half the change in each element's spin–orbit energy is Co +0.243, Rh −0.027, In +0.003, B +0.000. That splits what two elements cause together equally between them, and would add up to the first part if second order were exact.", "Orbital moments are means over a site's atoms, projected on orthogonalised (Löwdin) atomic orbitals, in second variation, and positive where parallel to the atom's spin.", "The dipolar part is summed over the spin density of the run without spin–orbit coupling. It leaves out each atom's field on itself, taking an atom to be all the points that lie nearest to it. With touching spheres as the atoms, it would be −0.004 meV per magnetic atom, in place of −0.002.", "In its projected form, r²SCAN sees the spin density only along the direction that is being tested, so a tilt of the spins away from that direction has no exchange field.", "The finest k-mesh has 3,600 points. The directions' energies are summed on it by tetrahedra, which have no smearing but converge more slowly with the k-mesh. The density, the spin and orbital moments and the elements' shares have a Gaussian smearing of 0.1 eV. The PAW data and the cutoff, of 561 eV, are the defaults of the DFT code.", "The remaining notes are on the crystal's structure and ground state.", "In its magnetic order, a distortion shifts atoms by up to 0.01 Å, which is averaged out in the structure that is given."]}, "run_times": {"this_property": ["r²SCAN single point (10 atoms, 450 k-points, spin-polarised): 40 s on 8 vCPUs (Intel Xeon).", "NumPy and SciPy, dipolar sum over the spin density: 5 s on 8 vCPUs (Intel Xeon).", "r²SCAN single point with force-theorem magnetic anisotropy, continued from the converged state (10 atoms, 450 k-points, 3,600-point k-mesh for the non-self-consistent bands, spin-polarised): 4.1 min on 8 vCPUs (Intel Xeon).", "Together these used 39 vCPU-minutes."]}}